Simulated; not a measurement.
{"formula": "V5Si", "space_group": "Cmmm", "property": "Bader charges", "method": {"name": "r²SCAN, with Bader's analysis of the density", "program": "our DFT code", "known_error": "In our tests on over 100 crystals, our DFT code's and VASP's mean charges of an element differed by 0.01 e in the median, and by about 0.3 e at most, in perchlorates, where our DFT code's match a calculation with all the electrons."}, "notes": ["Sites are numbered by element in the order of the structure's list, and are given only where an element's atoms differ by 0.05 e or more.", "A Bader charge is not an oxidation state: in a salt it's usually smaller, and in an alloy it also counts how the atoms share the space.", "Our own script averages the atoms' charges, and gives any maximum of the density on a bond between two like atoms of a non-metal or metalloid to those atoms.", "Electrons between the atoms, as in an electride, count as an atom's unless the density has a maximum there."], "caution": "The crystal's structure or ground state is in some doubt; see the notes after the results.", "structure": {"cell": {"a": 4.222, "b": 8.736, "c": 4.247}, "sites": [["V", "2a", 0, 0, 0], ["V", "4i", 0, 0.3309, 0], ["V", "4j", 0, 0.1719, 0.5], ["Si", "2c", 0.5, 0, 0.5]], "relaxed_in": "r²SCAN", "starting_structure": "a calculated one from the Alexandria database"}, "values": {"mean_charges_e": {"V": 0.27, "Si": -1.35}, "charges_of_unlike_sites_e": {"V1": 0.26, "V2": 0.3, "V3": 0.24}, "mean_basin_volumes_Å3": {"V": 12.1, "Si": 17.8}}, "ground_state": {"method": "r²SCAN", "program": "our DFT code", "energy_above_hull_meV_per_atom": 103, "magnetic_order": "none"}, "notes_on_the_results": {"notes": ["The remaining notes are on the crystal's structure and ground state.", "Another structure of this formula, one from Alexandria in space group Cmmm too but with its atoms arranged differently, lies 33 meV per atom below the crystal."]}, "run_times": {"this_property": ["Our DFT code, r²SCAN single point with Bader charges (6 atoms, 1,152 k-points): 28 s on 4 vCPUs (AMD EPYC)."]}}